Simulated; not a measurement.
{"formula": "Ba2GeO4", "space_group": "P2_1/c", "property": "point defect", "of": {"defect": "interstitial H"}, "method": {"name": "r²SCAN supercell at one k-point, searched from several starting structures in PBEsol, relaxed in VASP, given its energies by single points in our DFT code, corrected for its size, and set against HSE06's band edges", "program": "VASP 6.6.1 for the supercells' structures, with our DFT code for their energies, our DFT code for the band edges and the permittivity, and pydefect 0.10.1 for the correction", "known_error": "Hydrogen's levels were 0.07 eV from measured ones on average in eight semiconductors, though in wide gaps it came out deep where a shallow state is also seen; formation energies were 0.5 eV off for Schottky and Frenkel pairs, nearly all in halides, and a like calculation of neutral oxygen vacancies was 0.8 eV off. All those tests but the oxygen vacancies' had VASP's energies for the supercells, and not our DFT code's. The cells weren't relaxed again in our DFT code, which would usually change the energies only slightly."}, "notes": ["Charges from +1 to −1 were calculated, in a supercell of 56 atoms whose images lie 9.7 Å apart. There, at one mean-value k-point, away from Γ, VASP relaxed eleven defect structures with PBEsol, and then, with r²SCAN, the best at each charge that the defect held. A relaxation stops, often at its first step in the second functional, once it is predicted to gain under 4 meV more in the first or 8 meV in the second, and that gain is counted. One that runs out of steps may have up to 50 meV left. The size correction (after Kumagai and Oba) uses a static permittivity of 13 to 21 by axis.", "Only its likeliest places were calculated, so a lower one may have been missed. Only the nearest neighbours are listed, so longer bonds may be left out. HSE06 often makes so wide a gap too narrow, by a few tenths of an eV or, in the widest, by over 2 eV, so levels may lie further from one edge or both than is given, and one just inside the true gap may be missed. The edges' error also passes into the formation energies of charged states, and of those with a shallow or localised carrier.", "The remaining notes are on the crystal's structure and ground state.", "The gap in r²SCAN is typically 20 to 30% too narrow, by our tests."], "structure": {"cell": {"a": 6.01, "b": 7.61, "c": 11.832, "beta": 118.13}, "sites": [["Ba", "4e", 0.0355, -0.0012, 0.3028], ["Ba", "4e", 0.3192, 0.658, 0.5793], ["Ge", "4e", 0.336, 0.2209, 0.5805], ["O", "4e", 0.1459, 0.1805, 0.1399], ["O", "4e", 0.231, 0.1826, 0.9269], ["O", "4e", 0.299, 0.5074, 0.073], ["O", "4e", 0.3457, 0.7222, 0.3249]], "relaxed_in": "r²SCAN", "starting_structure": "a calculated one from the Alexandria database"}, "values": {"host_band_gap_eV": 5.83, "stable_charges": [1, -1], "transition_levels": [{"charges": "+1/-1", "above_valence_band_eV": 4.05, "below_conduction_band_eV": 1.77}], "formation_energy_with_fermi_level_at_valence_band_top_eV": {"+1": -2.27, "-1": 5.84}, "formation_energy_with_fermi_level_in_mid_gap_eV": 0.65, "growth_for_these_energies": {"favours_the_defect": "most", "chemical_potentials_from_elements_at_0_K_eV": {"H": -0.71}, "in_equilibrium_with": ["H₂ gas at 1000 K and 1 bar"]}}, "ground_state": {"method": "r²SCAN", "program": "our DFT code", "energy_above_hull_meV_per_atom": 0, "magnetic_order": "none"}, "notes_on_the_results": {"notes": ["Aligned by the mean electrostatic potential, HSE06's valence-band top lies 0.78 eV below r²SCAN's, and its conduction-band bottom 0.21 eV above r²SCAN's, whose gap is 4.83 eV with the supercell's settings. Unless it is said below, a deep level stays put while those edges move, so its depth changes by that edge's shift.", "The formation energies and levels are from single points in our DFT code with r²SCAN, at the same k-point, on the structures that VASP relaxed: the perfect cell's and the defect's at charges of +1, 0 and −1, and also as the trapped electron distorts it. The elements' energies are our DFT code's too, as the chemical potentials are. The structures, the spins, the orbitals that decide which states count and the relaxation that follows a capture are VASP's. So are r²SCAN's own gap and band edges above.", "The level (+1/−1) takes more than one electron at once (negative U), and there the charge 0 lies 0.34 eV higher with its electron self-trapped (and its self-interaction taken out).", "At a charge of +1, it has 2 O at 1.12 to 1.32 Å. At a charge of −1, it has 1 Ge at 1.66 Å and 1 Ba at 2.34 Å.", "The following capture's numbers are only for information, and aren't settled, since one of its two states is never stable. At a charge of 0 the defect can capture a hole from the valence-band top, which frees 4.39 eV. The atoms then move, by 5.9 amu^½ Å in mass-weighted distance, and give 2.41 eV to phonons, so the emission peaks at 1.98 eV. Of that relaxation, 0.40 eV is the correction for the cell's size, mostly for the ions' polarisation beyond it. The motion and its forces are only those within the cell. By the forces that set off that motion, the phonons' mean energy is 53 meV, and so the Huang–Rhys factor is 46. That makes the band 0.84 eV wide at half its height in the cold, and 0.96 eV at 300 K. The two states' parabolas cross 0.40 eV up, which is the classical barrier to capture without light. Any error in HSE06's gap passes into these energies. This capture is at the level (+1/0), 4.39 eV above the valence-band top and 1.43 eV below the conduction-band bottom. That isn't among the levels above, since the state at a charge of 0 misses being stable by 0.34 eV where it comes nearest. In that state the electron traps itself. 34% of its orbital is on one Ge, with 48% in all on three O nearby. The Ge's 4 bonds to O, of 1.76 to 1.81 Å, lengthen by between 0.05 and 0.25 Å. The Ge moves 0.28 Å relative to those neighbours. Another bond of 1.12 Å, between one H and one O, lengthens by 0.39 Å.", "With the Fermi level at the valence-band top, the formation energy is 2.12 eV at a charge of 0. By these runs that charge is never stable.", "H₂ is taken as no richer than at 1000 K and 1 bar, and all else is at 0 K. Steam and hydrogen's other gaseous compounds are counted only as solids at 0 K, so in a crystal that hydrogen reduces easily the true formation energy is higher. With the Fermi level less than 2.27 eV above the valence-band top its energy is below zero, so it would form until it had pushed the Fermi level back."]}, "run_times": {"this_property": ["Our DFT code, r²SCAN single point (28 atoms, 24 k-points): 15 s on 4 vCPUs (AMD EPYC).", "Our DFT code, HSE06 single point with band energies (28 atoms, 12 k-points, bands at 1 k-point): 2.2 min on 16 vCPUs (AMD EPYC).", "Our DFT code, r²SCAN single point with band energies (28 atoms, 40 k-points, bands at 4 k-points): 11 s on 16 vCPUs (AMD EPYC).", "Our DFT code, r²SCAN DFPT Γ-point phonons, permittivity and Born charges with their ground state (28 atoms, 24 k-points, further k-points of its own for the field's response): 2.0 min on 16 vCPUs (AMD EPYC).", "pydefect, finite-size charge corrections, 18 runs: 2 to 3 s each on 4 vCPUs, summing to 39 s.", "Our DFT code, r²SCAN single point, 5 runs (1 k-point): from 19 s (57 atoms, charged cell) to 4.9 min (57 atoms, spin-polarised) on 4 vCPUs (Intel Xeon), summing to 8.3 min.", "Our DFT code, r²SCAN single point with band energies (28 atoms, 40 k-points, bands at 12 k-points): 86 s on 4 vCPUs (Intel Xeon).", "Its runs, timed or not, include those on the perfect crystal, and any on an element, but not those behind its hull of competing phases."]}}